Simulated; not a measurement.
{"material": "amorphous Y₀.₈Al₀.₂O₁.₅ on Si", "family": "amorphous insulators on silicon, germanium and other cubic channels", "design": {"channel": "Si", "host": "Y", "guest": "Al", "share": 0.2, "nitrogen": 0}, "what": "one cell of amorphous Y₀.₈Al₀.₂O₁.₅", "formula": "Al8Y32O60", "method": "Quenched from the melt with the learned potential PET-MAD, which also gave the vibrations, and relaxed with its cell in r²SCAN (our DFT code). The gap with vibrations is from one snapshot, so its difference from the gap at rest is noisy. A gap is at Γ. It passes over one filled level for every 20 anions, and up to as many empty ones that are spread over fewer than ten atoms. The optical permittivity is from r²SCAN in VASP.", "check_against_measurements": {"summary": "This method failed its check, against internal photoemission from one group on 12 channels and photoemission from seven groups on silicon. Between channels, a change in the insulator's conduction edge over the channel's valence edge was 0.68 eV off (root mean square), where 0.5 was allowed and predicting no change gives 0.70. A change of insulator was 0.69 eV off for electrons, against 0.64, and 0.87 for holes, against 0.92. Without silica, both were about twice as far off as predicting no change. Against internal photoemission, the conduction edges of insulators other than silica lay 0.5 eV too low on silicon, on average, and 0.5 eV too high on germanium. Barriers for holes were 0.7 eV too high on average, and Al₂O₃'s and HfO₂'s on silicon 0.9 to 2.3 eV too high. Nine of the alloy channels weren't compared, SiGe among them. The channel's gap, which the barrier for electrons subtracts, is unchecked, as are the density, the permittivity and the bonds.", "properties": {}}, "caveats": ["By our own rule, a cell is partly crystallised if its cations' strongest Bragg peak is over half a perfect crystal's. Glassy ones have 0.15 to 0.4 of it, and some lie between.", "The hybrid's gaps of these glasses can miss those of real films by about 2 eV either way. Silica's is 9.9 eV against a measured 8.9 (Afanas'ev and Stesmans, 2000)."], "quench_ps": 13.8, "partly_crystallised": false, "density_g_cm3": 4.663, "optical_permittivity_zz": 3.584, "gap_ev": {"r2scan": 4.363, "hse06": 5.327, "dielectric_dependent_pbe0": 6.32, "dielectric_dependent_pbe0_with_vibrations": 6.011}, "cations": {"Al": {"anions_around": 4.125, "median_bond_angstrom": 1.774}, "Y": {"anions_around": 6.219, "median_bond_angstrom": 2.29}}, "largest_force_left_ev_angstrom": 0.021, "structure_from_learned_potential": {"lattice_angstrom": [[11.322, 0.0, 0.0], [0.0, 11.322, 0.0], [0.0, 0.0, 11.322]], "sites_fractional": [["O", 0.1488, 0.1874, 0.1765], ["Y", 0.4072, 0.2115, 0.86], ["Y", 0.996, 0.5893, 0.4234], ["O", 0.9021, 0.4962, 0.5954], ["Al", 0.2985, 0.7162, 0.7818], ["O", 0.9275, 0.6863, 0.799], ["Y", 0.5332, 0.8161, 0.6736], ["Al", 0.694, 0.8961, 0.1555], ["O", 0.0485, 0.5209, 0.9877], ["Y", 0.7259, 0.5833, 0.5177], ["Y", 0.1696, 0.1091, 0.3628], ["O", 0.1199, 0.7593, 0.4053], ["O", 0.1627, 0.705, 0.0935], ["O", 0.8009, 0.8867, 0.2737], ["O", 0.6083, 0.6276, 0.363], ["Y", 0.4544, 0.5171, 0.2971], ["O", 0.579, 0.603, 0.9085], ["O", 0.0893, 0.3007, 0.3816], ["Y", 0.1724, 0.961, 0.703], ["O", 0.0848, 0.0187, 0.5201], ["O", 0.7566, 0.9932, 0.0585], ["Y", 0.5308, 0.7951, 0.3261], ["O", 0.4265, 0.548, 0.1083], ["O", 0.4483, 0.3854, 0.9235], ["O", 0.8401, 0.9679, 0.5403], ["O", 0.4191, 0.319, 0.6922], ["O", 0.2077, 0.2917, 0.9221], ["O", 0.3377, 0.8964, 0.6015], ["O", 0.9612, 0.3564, 0.184], ["Y", 0.873, 0.3163, 0.3543], ["Y", 0.5151, 0.2968, 0.5275], ["Y", 0.0273, 0.7851, 0.9511], ["O", 0.4074, 0.6586, 0.6663], ["O", 0.8246, 0.5023, 0.3634], ["O", 0.3624, 0.8906, 0.076], ["O", 0.328, 0.6019, 0.8818], ["Y", 0.2681, 0.6914, 0.5166], ["O", 0.4393, 0.1406, 0.096], ["Y", 0.7697, 0.6283, 0.8993], ["Y", 0.7962, 0.6476, 0.2044], ["O", 0.4286, 0.8215, 0.847], ["O", 0.6349, 0.4301, 0.6076], ["O", 0.5717, 0.1107, 0.5966], ["Y", 0.6005, 0.1962, 0.1984], ["Al", 0.0838, 0.5748, 0.1299], ["O", 0.879, 0.724, 0.5026], ["Y", 0.1299, 0.1228, 0.9901], ["Y", 0.5999, 0.4352, 0.0362], ["Al", 0.6469, 0.076, 0.724], ["O", 0.5667, 0.9712, 0.22], ["Y", 0.0478, 0.5497, 0.7127], ["Y", 0.7549, 0.1341, 0.9375], ["O", 0.5737, 0.1217, 0.8519], ["Y", 0.2041, 0.8226, 0.2375], ["O", 0.307, 0.1815, 0.4849], ["O", 0.3927, 0.4349, 0.4566], ["Y", 0.8999, 0.3792, 0.9994], ["Y", 0.9663, 0.8819, 0.4198], ["O", 0.1063, 0.1534, 0.7434], ["O", 0.9858, 0.6281, 0.2351], ["O", 0.8541, 0.7458, 0.0357], ["O", 0.173, 0.7039, 0.6854], ["Y", 0.8035, 0.3559, 0.6917], ["Y", 0.7079, 0.055, 0.4336], ["O", 0.6815, 0.6886, 0.6797], ["O", 0.5498, 0.1624, 0.3823], ["Al", 0.1156, 0.2995, 0.7938], ["O", 0.8356, 0.2266, 0.5227], ["Y", 0.2788, 0.4625, 0.9985], ["Al", 0.1064, 0.3298, 0.2241], ["Y", 0.2335, 0.3609, 0.5314], ["Al", 0.326, 0.9118, 0.9243], ["Y", 0.4899, 0.4984, 0.7579], ["Y", 0.9425, 0.1009, 0.6377], ["O", 0.2864, 0.05, 0.8743], ["O", 0.7065, 0.2731, 0.05], ["O", 0.3311, 0.984, 0.2995], ["O", 0.0631, 0.9659, 0.2778], ["Y", 0.4646, 0.7059, 0.0129], ["O", 0.3593, 0.7125, 0.3309], ["O", 0.6807, 0.9262, 0.7395], ["Y", 0.9212, 0.0347, 0.1576], ["O", 0.5709, 0.8928, 0.4821], ["O", 0.7475, 0.4327, 0.8583], ["O", 0.6186, 0.7592, 0.1408], ["O", 0.7824, 0.1574, 0.7454], ["Al", 0.4193, 0.0079, 0.1676], ["O", 0.1846, 0.459, 0.1824], ["O", 0.7717, 0.5215, 0.0715], ["O", 0.9724, 0.3591, 0.8051], ["O", 0.5654, 0.381, 0.226], ["Y", 0.4219, 0.0288, 0.4831], ["O", 0.9399, 0.1733, 0.0017], ["O", 0.9852, 0.9323, 0.7461], ["Y", 0.8377, 0.8205, 0.6779], ["O", 0.7925, 0.1504, 0.2804], ["O", 0.0575, 0.9527, 0.0387], ["O", 0.209, 0.8297, 0.8627], ["O", 0.181, 0.4067, 0.7082], ["O", 0.1528, 0.5363, 0.5127]]}, "structure_after_r2scan": {"lattice_angstrom": [[10.881, -0.068, -0.225], [-0.068, 11.437, -0.038], [-0.225, -0.038, 11.511]], "sites_fractional": [["O", 0.1633, 0.2061, 0.2052], ["Y", 0.3952, 0.2135, 0.8261], ["Y", 0.0069, 0.5876, 0.4122], ["O", 0.9014, 0.4779, 0.5916], ["Al", 0.3067, 0.7203, 0.7757], ["O", 0.9401, 0.6933, 0.8031], ["Y", 0.5376, 0.8147, 0.6685], ["Al", 0.6919, 0.8957, 0.1571], ["O", 0.0722, 0.4885, 0.0194], ["Y", 0.7274, 0.5785, 0.5155], ["Y", 0.1652, 0.1156, 0.3804], ["O", 0.1224, 0.7587, 0.403], ["O", 0.1726, 0.7034, 0.0887], ["O", 0.8034, 0.8852, 0.2756], ["O", 0.5871, 0.6148, 0.375], ["Y", 0.4206, 0.5074, 0.2854], ["O", 0.5776, 0.6111, 0.9175], ["O", 0.0841, 0.3021, 0.4056], ["Y", 0.179, 0.9369, 0.694], ["O", 0.0892, 0.0077, 0.5289], ["O", 0.7555, 0.9893, 0.0586], ["Y", 0.5365, 0.7834, 0.325], ["O", 0.4136, 0.5364, 0.093], ["O", 0.4444, 0.3794, 0.904], ["O", 0.8396, 0.9623, 0.5409], ["O", 0.4042, 0.3303, 0.6746], ["O", 0.2004, 0.2724, 0.9151], ["O", 0.3497, 0.8884, 0.5917], ["O", 0.9659, 0.3627, 0.2092], ["Y", 0.8673, 0.3219, 0.3674], ["Y", 0.5004, 0.2937, 0.5082], ["Y", 0.0372, 0.7958, 0.9598], ["O", 0.4117, 0.6555, 0.6657], ["O", 0.8246, 0.5129, 0.3567], ["O", 0.3678, 0.8907, 0.0664], ["O", 0.3228, 0.6113, 0.8769], ["Y", 0.281, 0.693, 0.509], ["O", 0.4043, 0.1335, 0.1006], ["Y", 0.772, 0.62, 0.8884], ["Y", 0.8014, 0.6429, 0.1849], ["O", 0.434, 0.8252, 0.838], ["O", 0.6309, 0.4256, 0.589], ["O", 0.5702, 0.1108, 0.59], ["Y", 0.5913, 0.1981, 0.1912], ["Al", 0.1057, 0.5745, 0.1434], ["O", 0.9001, 0.7132, 0.5211], ["Y", 0.1744, 0.1251, 0.0321], ["Y", 0.5904, 0.4342, 0.0292], ["Al", 0.6455, 0.0759, 0.7191], ["O", 0.5669, 0.9717, 0.2192], ["Y", 0.0478, 0.5775, 0.6925], ["Y", 0.761, 0.1281, 0.9348], ["O", 0.5686, 0.1237, 0.8414], ["Y", 0.191, 0.8296, 0.2346], ["O", 0.3144, 0.1764, 0.4966], ["O", 0.3691, 0.4196, 0.4416], ["Y", 0.9105, 0.3636, 0.0258], ["Y", 0.9629, 0.8758, 0.4235], ["O", 0.1084, 0.2206, 0.6788], ["O", 0.9962, 0.6399, 0.2297], ["O", 0.8583, 0.7383, 0.0286], ["O", 0.178, 0.734, 0.6699], ["Y", 0.7949, 0.3487, 0.6907], ["Y", 0.7109, 0.0608, 0.4296], ["O", 0.6893, 0.6841, 0.6825], ["O", 0.5458, 0.1604, 0.3718], ["Al", 0.0959, 0.3126, 0.7993], ["O", 0.8228, 0.2152, 0.5189], ["Y", 0.2671, 0.4602, 0.9614], ["Al", 0.1176, 0.3427, 0.2574], ["Y", 0.2242, 0.3563, 0.5663], ["Al", 0.3336, 0.9157, 0.9165], ["Y", 0.5129, 0.4953, 0.7512], ["Y", 0.9479, 0.103, 0.6357], ["O", 0.2827, 0.0471, 0.8589], ["O", 0.7051, 0.2684, 0.0418], ["O", 0.3246, 0.9794, 0.2963], ["O", 0.0568, 0.9745, 0.2933], ["Y", 0.4488, 0.7018, 0.0141], ["O", 0.3532, 0.7119, 0.3194], ["O", 0.684, 0.9292, 0.7402], ["Y", 0.9232, 0.0421, 0.1653], ["O", 0.5765, 0.8877, 0.4781], ["O", 0.699, 0.4406, 0.8253], ["O", 0.62, 0.7549, 0.1463], ["O", 0.7867, 0.1544, 0.7456], ["Al", 0.4137, 0.0003, 0.1698], ["O", 0.1966, 0.4768, 0.2351], ["O", 0.7795, 0.5106, 0.055], ["O", 0.9455, 0.3462, 0.8319], ["O", 0.5539, 0.3782, 0.2158], ["Y", 0.4249, 0.0201, 0.4754], ["O", 0.9548, 0.165, 0.0206], ["O", 0.9901, 0.9483, 0.7541], ["Y", 0.8439, 0.8255, 0.6822], ["O", 0.7933, 0.1563, 0.2782], ["O", 0.0863, 0.9514, 0.0675], ["O", 0.2108, 0.8257, 0.8635], ["O", 0.17, 0.4419, 0.7564], ["O", 0.1571, 0.5398, 0.5297]]}, "run_times": ["r²SCAN and HSE06 on the channel's crystal in our DFT code (8 atoms): 26 s on 16 vCPUs (Intel Xeon).", "melt, quench and vibrations of the glass with PET-MAD, 6 runs (100 atoms): 1,628 to 1,835 s each on 4 vCPUs (AMD EPYC, Intel Xeon).", "r²SCAN relaxation of the glass in our DFT code, 6 runs (100 atoms): 88 to 340 s each on 16 vCPUs (AMD EPYC, Intel Xeon).", "levels of the glass in our DFT code, once with HSE06 and twice with dielectric-dependent PBE0, 6 runs (100 atoms): 212 to 380 s each on 16 vCPUs (AMD EPYC, Intel Xeon).", "melt and quench of the insulator on the channel with PET-MAD, 10 runs (219 atoms): 498 to 783 s each on 16 vCPUs (Intel Xeon).", "r²SCAN relaxation of the stack in our DFT code, 10 runs (219 atoms): 92 to 165 s each on 16 vCPUs (AMD EPYC, Intel Xeon)."]}